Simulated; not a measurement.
{"formula": "CaYP7O20", "space_group": "C2/c", "property": "lattice thermal conductivity", "of": {"temperature_K": 300}, "method": {"name": "the phonons' Boltzmann equation with three-phonon, four-phonon and isotope scattering, and wave-like tunnelling between branches, on forces from r²SCAN", "program": "The DFT code, phono3py 4.13 and FourPhonon 1.3, with our own scripts for the force constants", "known_error": "In our tests near 300 K, some in PBEsol, crystals that were too anharmonic for this method or had imaginary modes came out at 0.3 to 4 times the measured value."}, "notes": ["The crystal is taken as perfectly ordered, and any mixing of its elements on one kind of site, as in a solid solution, would usually lower the conductivity, and greatly if their masses differ widely.", "An element's sites are numbered in the order in which the structure lists them.", "Wavevectors q are in the reciprocal axes of the conventional cell.", "The remaining notes are on the crystal's structure and ground state.", "The gap in r²SCAN is typically 20 to 30% too narrow, by our tests."], "caution": "Some of these results are doubtful; see the notes after them.", "values": {"conductivity_W_per_m_K": null}, "structure": {"cell": {"a": 24.846, "b": 6.9, "c": 10.728, "beta": 107.54}, "sites": [["Ca", "4a", 0, 0, 0], ["Y", "4c", 0.25, 0.25, 0], ["P", "4e", 0, 0.6428, 0.25], ["P", "8f", 0.0874, 0.3683, 0.2424], ["P", "8f", 0.1401, 0.121, 0.4617], ["P", "8f", 0.1784, 0.4273, 0.6702], ["O", "8f", 0.0112, 0.2581, 0.6392], ["O", "8f", 0.0521, 0.4922, 0.3123], ["O", "8f", 0.0558, 0.217, 0.156], ["O", "8f", 0.0818, 0.0658, 0.4504], ["O", "8f", 0.1155, 0.4795, 0.6721], ["O", "8f", 0.139, 0.296, 0.3589], ["O", "8f", 0.1691, 0.2242, 0.5994], ["O", "8f", 0.1817, 0.024, 0.9449], ["O", "8f", 0.1957, 0.426, 0.0887], ["O", "8f", 0.2148, 0.3954, 0.8062]], "relaxed_in": "r²SCAN", "starting_structure": "a calculated one from the Materials Project"}, "ground_state": {"method": "r²SCAN", "program": "dft", "energy_above_hull_meV_per_atom": 3, "magnetic_order": "none"}, "notes_on_the_results": {"notes": ["The conductivity isn't settled, since the calculation gives its phonons a mean width of 12.5% of their frequencies, which is too wide for the method, whose limit is 8%. That width may be the method's error, since the crystal has stiff bonds, with phonons up to 1380 cm⁻¹, and where such bonds swing, as in a molecular ion, this method can overstate four-phonon scattering. Without four-phonon scattering, whose calculated rates are unsure once they are so high, the mean width would be 3.3%. The fitted force constants give no imaginary phonon.", "The solution itself came to 0.86 W/(m K), as a mean over directions. That and the figures below may be far off, and count as no values. In our tests, crystals that were too anharmonic mostly came out at 0.4 to 0.9 times their measured conductivities, but CuI at 4 times. The force constants were fitted to the forces in 70 randomly displaced supercells, with Born charges found by perturbation theory with r²SCAN.", "By direction, the solution came to 0.91 W/(m K) along a, 0.76 along b and 0.95 along c, and its principal values are 0.76, 0.83 and 0.98. The lowest lies along b.", "The heat capacity is 1.72 MJ/(m³ K). In displacements as large as classical thermal motion's, the cubic forces are 13% of the harmonic ones. The strongest bonds set that figure, which says little of a loosely held atom. Over all the modes, most of which carry little heat, the phonons' widths are on average 12.5% of their frequencies, and would be 3.3% without four-phonon scattering. Four-phonon collisions make 43% of the scattering of those that carry the heat.", "Half of the heat is carried by phonons below 121 cm⁻¹, and nine tenths below 508, in a spectrum that reaches 1380 and whose widest gap runs from 793 to 933. Half is carried by free paths of over 0.59 nm, in modes that hold 7.5% of the heat capacity. Half is carried by phonons that are faster than 1.2 km/s, and half by those that live longer than 0.57 ps. These medians follow whichever modes still carry the heat, so more scattering can raise them.", "By frequency, in steps of 100 cm⁻¹ from zero, the shares of the heat are 46, 15, 12, 7, 10, 5 and 0%, with 5% above 700. By branch, counted from the lowest at each wavevector, the first 6 carry 9, 7, 8, 1, 2 and 1%, and the other 168 together 71%.", "These are the 8 modes with the largest shares of the heat on this mesh of 90 wavevectors, each with its number of equivalent wavevectors, its frequency, speed and lifetime, and their joint share: branch 1 at q = (1/3, 0, 0), ×2, 16 cm⁻¹, 4.0 km/s, 9.3 ps, 7.7%; branch 3 at q = (1/3, 1/5, 0), ×4, 37 cm⁻¹, 2.2 km/s, 2.5 ps, 2.9%; branch 2 at q = (1/3, 0, 0), ×2, 17 cm⁻¹, 3.5 km/s, 2.4 ps, 1.5%; branch 3 at q = (0, 1/5, 0), ×2, 38 cm⁻¹, 2.3 km/s, 1.8 ps, 1.4%; branch 2 at q = (0, 1/5, 0), ×2, 33 cm⁻¹, 2.4 km/s, 1.6 ps, 1.4%; branch 3 at q = (2/3, 1/5, 0), ×4, 43 cm⁻¹, 1.8 km/s, 2.2 ps, 1.2%; branch 4 at q = (1/3, 0, −1/3), ×2, 44 cm⁻¹, 2.9 km/s, 0.77 ps, 1.0%; branch 2 at q = (2/3, 0, 0), ×2, 31 cm⁻¹, 3.5 km/s, 1.3 ps, 0.9%. The modes nearest Γ also stand for the longer waves that the mesh misses, so their shares, and those of the lowest frequencies, depend on the mesh. The four-phonon rates are sampled at random, so the lifetime and share of a mode that is scattered mostly that way can be far off.", "It would be 44% higher without four-phonon scattering, the same with one isotope of each element, and the same by relaxation times, which treat every collision as resisting the flow. Tunnelling between modes gives 81% of it, or 0.70 W/(m K), which is left out of the shares of the heat above. In grains of 100 nm, whose walls scatter every phonon, it is 0.85 W/(m K), or 99% as much. That includes 0.70 W/(m K) of tunnelling, which was calculated again with the walls' scattering added to the modes' widths. Of the heat in those grains, tunnelling aside, half is carried below 125 cm⁻¹ and nine tenths below 514, and the lowest three branches carry 23%. With tunnelling, the conductivity within such a grain is 0.90 W/(m K) along a, 0.75 along b and 0.94 along c. Tunnelling isn't calculated again for the mean values without four-phonon scattering and with one isotope of each element, but is held at 0.70 W/(m K).", "By the fitted force constants, the lowest optical mode at Γ is 34 cm⁻¹, with 80% of its kinetic energy on O (16% on O1 and 15% on O4) and 20% on P; and the lowest mode of the waves that double the cell, at q = (1/2, 1/2, 0), is 29 cm⁻¹, with 76% of its kinetic energy on O (17% on O5 and 12% on O4) and 15% on P. Under 40 cm⁻¹ the fit can be off by tens of cm⁻¹, and can hide a weak instability. A mode can be low because its atoms are heavy, so these shares needn't show which atom is held most loosely.", "At 300 K its phonons are strongly damped. Heat then also shifts their frequencies, which is left out, and can change the value by a third or more. The widths and the four-phonon share may be too high, and the conductivity too low, since the crystal has stiff bonds, with phonons up to 1380 cm⁻¹, and where such bonds swing, as in a molecular ion, this method can overstate four-phonon scattering.", "A separate calculation of its harmonic spectrum, by frozen waves, found no imaginary mode at its own wavevectors."]}, "run_times": {"this_property": ["Drawing of randomly displaced supercells: 12 s on 4 vCPUs (Intel Xeon).", "r²SCAN single point, 74 runs: from 8 s (174 atoms, 1 k-point) to 2.0 min (290 atoms, 2 k-points) on 16 vCPUs, summing to 37 min.", "r²SCAN DFPT permittivity and Born charges with their ground state (58 atoms, 15 k-points, further k-points of its own for the field's response): 41 s on 16 vCPUs (AMD EPYC).", "phono3py and FourPhonon, phonon Boltzmann transport with three-phonon scattering and randomly sampled four-phonon processes, after a fit of force constants to given forces (58 atoms, 90 three-phonon q-points): 29 min on 32 vCPUs (AMD EPYC).", "Together these used 25 vCPU-hours."]}}